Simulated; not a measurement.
{"series": "Selective deposition: Hf(NEtMe)₄ [tetrakis(ethylmethylamido)hafnium], with no inhibitor, on two surfaces. The first is each member in turn, and the second is amorphous SiO₂ with 4.1 OH per nm²", "what_changes": "the first surface", "about": "These values are gathered from the members' own records, and the series may have further members that aren't given here. A pair of members is compared in the methods that have both. The methods disagree on it if two put it in opposite orders, each by more than any stated margin, and it's otherwise too close to tell if one is within that margin. Signs are counted likewise. A percentage is null where the mean size is within the margin. Agreement between methods doesn't show that they're right.", "quantities": [{"quantity": "log₁₀ of the precursor's uptake on the first surface over that on the second, at 250 °C", "methods_and_checks": ["Plane-wave PAW DFT, on periodic slabs. Learned potentials quenched any glass and proposed the poses and paths, and r²SCAN+rVV10 refined the lowest, so it gives the structures, bond lengths and charges. The other functionals' energies are single points on those structures, with hybrids only where the slab has a gap. A lower pose or path may exist, and only a few sorts of first reaction were searched. Rates are by transition-state theory, with the precursor at 10 Pa, and some vibrations only estimated. They can't exceed the collisions, so methods that reach that limit agree whatever their barriers. The precursor's uptake is how often an empty site gains it for at least a second. Where the bound molecule stays that long, every collision is assumed to count, less any that a calculated saddle before that state turns back. Otherwise it's the collisions times the chance of its likeliest reaction that leaves its central atom there. It has a range where a product can fall back or carry that atom off, or where the whole molecule, if it ignored its neighbours, would fill most sites but leaves within a second, as the further step that uses that state up takes a second or no time. Where r²SCAN+rVV10 has a by-product leave within that second, its calculated exit is the further step, and gives no range. A method that gives a member such a range has no value for it, so the tallies leave it out, and can overstate the agreement. An H that splits off on a metal is assumed not to return. rev-vdW-DF2 and optB88-vdW are close kin, so their agreement shows little. A star marks what is bound to the surface, and ·H a molecule or ligand that has taken up a hydrogen. This method's transition states missed our check against measurements: r²SCAN+rVV10 put 18 of 19, mostly of small molecules on silicon and metals, lower against the gas than experiments do, and was off by 0.38 eV on average (76% of their mean size, or 3.7 decades in a rate at 250 °C), and rev-vdW-DF2 by 0.30 eV (59%). A second check judged r²SCAN+rVV10's mean errors by pass marks that we fixed beforehand. Its measurements are mostly of small molecules, and its desorptions mostly of weakly bound ones, near 200 K. The 55 free-energy barriers to desorption from metals were 22% off, mostly too high, which passes, but is no better than guessing one value for all (rev-vdW-DF2 was 30% off, mostly too low, and misses). Without Au and Ag r²SCAN+rVV10's error is 32%, which would miss. The 31 on bare oxides and graphite were 18% off, which passes (rev-vdW-DF2 was 29% off, and misses). The 20 prefactors of desorption were 1.5 decades off, mostly too high, which only just passes, but is no better than guessing one value for all. The 16 free-energy barriers to a first reaction on metals were 26% off, mostly too low, which misses (rev-vdW-DF2 was 26% off, mostly too low, and misses). The 14 free-energy barriers to a layer's decomposition on metals were 51% off, mostly too high, which misses, and is no better than guessing one value for all (rev-vdW-DF2 was 50% off, and misses). The worst was four times too high, in a perfect layer that left its fragments no free site, and 3 more layers gave no value. The 10 chances that a precursor reacts at a collision were 4.2 decades off, too high in 8, which misses, and is no better than guessing one value for all (rev-vdW-DF2 was 4.0 decades off, too high in 8, and misses). About half of those references are our estimates from the dose that saturates a face, whereas the calculation is for its best site. The 12 chances that H₂ or CH₄ reacts at a collision with a metal were 1.6 decades off, too high in 12, which passes (rev-vdW-DF2 was 1.0 decades off, too high in 10, and passes). The 43 full layers' densities were 27% off, which misses. On metals the outcome was right for 42 of 43 molecules that react on heating, and 18 of 27 that leave whole, which misses. Another 5 of its slowest cases hadn't ended. No rate was checked for a precursor of Mo, Ru or Hf, on a native oxide, or for any precursor on a layer. Such calculations failed our test of whether they predict a measured selectivity. A kinetic rule, which we fixed beforehand, turned their energies into a call of growth on one surface, on the other, or with no selectivity. It was right for 22 of 50 published cases (44%), where always saying “no selectivity” is right for 25. Of the 25 selective cases it got 6 and had 3 backwards, and it called 9 of the other 25 selective. Where all the functionals agreed it was right for 19 of 38. On 24 further cases it got 11, as does that same guess. This tests the slabs, the energies and that rule together, and says nothing of any one energy's accuracy. The simpler comparisons of rates that are given here weren't tested themselves, and neither they nor the methods' agreement should be read as a forecast of whether or where a film grows. Each surface is one small, ideal patch, which is taken to stay as it is. A rate is that of the most reactive site that was found, however scarce, so a face with few such sites can seem as reactive as one with many. Steps, grain boundaries, dirt, later reactions, the precursor's decomposition in the gas and the growth of nuclei are left out, so a ratio of first steps' rates isn't a film's selectivity."], "members": [{"member": "Cu₂O(100) with 5.6 bridging OH per nm² (a model of copper's native oxide)", "note": "By r²SCAN+rVV10, on oxidised Cu the precursor is taken up by reacting (O–H* + Hf(NEtMe)₄ → O–Hf(NEtMe)₃* + HNEtMe), at about 10^4 s⁻¹. On oxidised Cu DFT didn't search for a barrier on the way to that path's start, so the rate may be too high. On SiO₂ the precursor is taken up by reacting (O–H* + Hf(NEtMe)₄ → O–Hf(NEtMe)₃* + HNEtMe, with further changes of bonds), at about 10^4 s⁻¹. On SiO₂ DFT didn't search for a barrier on the way to that path's start, so the rate may be too high. Its calculated uptake is within tenfold on the two by all 4 methods. It's over 1 s⁻¹ on both by all 4 methods. Its reaction on SiO₂ has these doubts. Bonds other than its own changed too, and the energies include that.", "r²SCAN+rVV10": 0.0, "rev-vdW-DF2": 0.0, "optB88-vdW": 0.0, "HSE06-D3(BJ)": 0.0}, {"member": "Mo(110), with half a layer of O in threefold hollows (2×1)", "note": "By r²SCAN+rVV10, on O-covered Mo the precursor binds by 3.1 eV and stays, and is assumed to be taken up at every collision, which is an upper limit, as any barrier on its way in is left out. On O-covered Mo its bound state already has a bond far longer than in the gas, and so is partly reacted. On SiO₂ the precursor is taken up by reacting (O–H* + Hf(NEtMe)₄ → O–Hf(NEtMe)₃* + HNEtMe, with further changes of bonds), at about 10^4 s⁻¹. On SiO₂ DFT didn't search for a barrier on the way to that path's start, so the rate may be too high. Its calculated uptake is within tenfold on the two by all 3 methods. It's over 1 s⁻¹ on both by all 3 methods. Its binding on O-covered Mo has these doubts. The bound molecule comes within 2.7 Å of its periodic image, so its energy includes that contact. The bound molecule has a bond far longer than in the gas (Hf–N, by 21%), so it's only loosely called whole. Its reaction on SiO₂ has these doubts. Bonds other than its own changed too, and the energies include that.", "r²SCAN+rVV10": 0.0, "rev-vdW-DF2": 0.0, "optB88-vdW": 0.0}, {"member": "Ru(0001), with a full layer of H in fcc hollows", "note": "By r²SCAN+rVV10, on H-covered Ru the precursor is taken up by reacting (Hf(NEtMe)₄ → C₁₂H₃₁HfN₄* + H*, by C–H scission), at about 10^-1 s⁻¹. On H-covered Ru that holds only if the H that it loses doesn't return. On H-covered Ru every H is taken to stay, but some may leave as H₂ at this temperature, and the uptake at the freed atoms, which is left out, could be far faster and so overturn any lead of the other face's. On SiO₂ the precursor is taken up by reacting (O–H* + Hf(NEtMe)₄ → O–Hf(NEtMe)₃* + HNEtMe, with further changes of bonds), at about 10^4 s⁻¹. On SiO₂ DFT didn't search for a barrier on the way to that path's start, so the rate may be too high. Its calculated uptake is at least tenfold faster on SiO₂ by all 3 methods. Its binding on H-covered Ru has these doubts. The bound molecule comes within 2.6 Å of its periodic image, so its energy includes that contact. A ligand's leaving with one of the face's H wasn't among the sorts that were searched, and its top might be lower. Its reaction on H-covered Ru has these doubts. On its path the molecule comes near its periodic image, so the values include that contact. Its reaction energy is that of a lower form of the product, to which no way was calculated. Its reaction on SiO₂ has these doubts. Bonds other than its own changed too, and the energies include that.", "r²SCAN+rVV10": -5.3, "rev-vdW-DF2": -7.3, "optB88-vdW": -4.9}, {"member": "Ru(0001), with a quarter layer of O in hcp hollows (2×2)", "note": "By r²SCAN+rVV10, on O-covered Ru the precursor binds by 3.1 eV and stays, and is assumed to be taken up at every collision, which is an upper limit, as any barrier on its way in is left out. On SiO₂ the precursor is taken up by reacting (O–H* + Hf(NEtMe)₄ → O–Hf(NEtMe)₃* + HNEtMe, with further changes of bonds), at about 10^4 s⁻¹. On SiO₂ DFT didn't search for a barrier on the way to that path's start, so the rate may be too high. Its calculated uptake is within tenfold on the two by all 3 methods. It's over 1 s⁻¹ on both by all 3 methods. Its binding on O-covered Ru has these doubts. The bound molecule comes within 2.4 Å of its periodic image, so its energy includes that contact. Its reaction on SiO₂ has these doubts. Bonds other than its own changed too, and the energies include that.", "r²SCAN+rVV10": 0.0, "rev-vdW-DF2": 0.0, "optB88-vdW": 0.0}, {"member": "Si(100)-(2×1), with one Cl on each dimer atom", "note": "By r²SCAN+rVV10, on Cl-terminated Si the precursor is taken up by reacting (Hf(NEtMe)₄ → Hf(NEtMe)₃* + NEtMe*, opening one of the face's Si–Si bonds), at under 10^-10 s⁻¹. On Cl-terminated Si part of that reaction's way has no calculated top, so the rate may be too high. On Cl-terminated Si that reaction may have an easier way than the one that is given, so the rate may be too low. On SiO₂ the precursor is taken up by reacting (O–H* + Hf(NEtMe)₄ → O–Hf(NEtMe)₃* + HNEtMe, with further changes of bonds), at about 10^4 s⁻¹. On SiO₂ DFT didn't search for a barrier on the way to that path's start, so the rate may be too high. Its calculated uptake is at least tenfold faster on SiO₂ by all 4 methods. Its binding on Cl-terminated Si has these doubts. The bound molecule comes within 2.8 Å of its periodic image, so its energy includes that contact. In r²SCAN+rVV10 the bound molecule closes the slab's gap, so part of an electron has probably moved between them, and the binding may depend more than usual on the cell and the functional. Its reaction on Cl-terminated Si has these doubts. A stretch of its way has no located saddle, and a higher one may lie there. One of its bonds parts where no saddle was located, so its saddle is that of another stage. On its path the molecule comes near its periodic image, so the values include that contact. A path with a saddle 1.42 eV lower was passed over, for its poorer product or its other stages. Its reaction on SiO₂ has these doubts. Bonds other than its own changed too, and the energies include that."}, {"member": "Si(100)-(2×1), with one H on each dimer atom", "note": "By r²SCAN+rVV10, on H-terminated Si the precursor is taken up by reacting (Si–H* + Hf(NEtMe)₄ → Si–Hf(NEtMe)₃* + HNEtMe), at about 10^-3 s⁻¹. On SiO₂ the precursor is taken up by reacting (O–H* + Hf(NEtMe)₄ → O–Hf(NEtMe)₃* + HNEtMe, with further changes of bonds), at about 10^4 s⁻¹. On SiO₂ DFT didn't search for a barrier on the way to that path's start, so the rate may be too high. Its calculated uptake is at least tenfold faster on SiO₂ by all 5 methods. It's over 1 s⁻¹ on both by HSE06-D3(BJ). Its reaction on H-terminated Si has these doubts. On its path the molecule comes near its periodic image, so the values include that contact. Its reaction on SiO₂ has these doubts. Bonds other than its own changed too, and the energies include that. Our H-terminated Si(100) is taken to keep all its H, but a dimer's loss of H₂ costs only 2.2 eV on average in r²SCAN+rVV10. So a hot face has some bare dimers, whose reactions are left out, and can outweigh those that are given.", "r²SCAN+rVV10": -6.8, "rev-vdW-DF2": -7.6, "optB88-vdW": -5.2, "HSE06-D3(BJ)": -4.0, "ωB97M-V": -6.4}, {"member": "Si(100)-(2×1), with one NH₂ and one H on each dimer, and every NH₂ on the same side of the row", "note": "By r²SCAN+rVV10, on nitrided Si the precursor is taken up by reacting (N–H* + Hf(NEtMe)₄ → N–Hf(NEtMe)₃* + HNEtMe), at about 10^1 s⁻¹. On SiO₂ the precursor is taken up by reacting (O–H* + Hf(NEtMe)₄ → O–Hf(NEtMe)₃* + HNEtMe, with further changes of bonds), at about 10^4 s⁻¹. On SiO₂ DFT didn't search for a barrier on the way to that path's start, so the rate may be too high. Its calculated uptake is at least tenfold faster on SiO₂ by r²SCAN+rVV10, rev-vdW-DF2, HSE06-D3(BJ) and ωB97M-V, but within tenfold on the two by optB88-vdW. It's over 1 s⁻¹ on both by all 5 methods. Its binding on nitrided Si has these doubts. The bound molecule comes within 3.0 Å of its periodic image, so its energy includes that contact. Its reaction on nitrided Si has these doubts. On its path the molecule comes near its periodic image, so the values include that contact. Its reaction on SiO₂ has these doubts. Bonds other than its own changed too, and the energies include that.", "r²SCAN+rVV10": -2.8, "rev-vdW-DF2": -3.9, "optB88-vdW": -0.8, "HSE06-D3(BJ)": -2.1, "ωB97M-V": -2.2}, {"member": "Si(100)-(2×1), with one OH and one H on each dimer, and every OH on the same side of the row", "note": "By r²SCAN+rVV10, on hydroxylated Si the precursor is taken up by reacting (O–H* + Hf(NEtMe)₄ → O–Hf(NEtMe)₃* + HNEtMe), at about 10^4 s⁻¹. On hydroxylated Si DFT didn't search for a barrier on the way to that path's start, so the rate may be too high. On SiO₂ the precursor is taken up by reacting (O–H* + Hf(NEtMe)₄ → O–Hf(NEtMe)₃* + HNEtMe, with further changes of bonds), at about 10^4 s⁻¹. On SiO₂ DFT didn't search for a barrier on the way to that path's start, so the rate may be too high. Its calculated uptake is within tenfold on the two by all 5 methods. It's over 1 s⁻¹ on both by all 5 methods. Its binding on hydroxylated Si has these doubts. The bound molecule comes within 2.7 Å of its periodic image, so its energy includes that contact. Its reaction on hydroxylated Si has these doubts. On its path the molecule comes near its periodic image, so the values include that contact. Its reaction on SiO₂ has these doubts. Bonds other than its own changed too, and the energies include that.", "r²SCAN+rVV10": 0.0, "rev-vdW-DF2": 0.0, "optB88-vdW": 0.0, "HSE06-D3(BJ)": 0.0, "ωB97M-V": 0.0}, {"member": "Si(110), with one H on each top Si atom", "note": "By r²SCAN+rVV10, on H-terminated Si(110) the precursor is taken up by reacting (Si–H* + Hf(NEtMe)₄ → Si–Hf(NEtMe)₃* + HNEtMe), at about 10^-4 s⁻¹. On H-terminated Si(110) part of that reaction's way has no calculated top, so the rate may be too high. On SiO₂ the precursor is taken up by reacting (O–H* + Hf(NEtMe)₄ → O–Hf(NEtMe)₃* + HNEtMe, with further changes of bonds), at about 10^4 s⁻¹. On SiO₂ DFT didn't search for a barrier on the way to that path's start, so the rate may be too high. Its calculated uptake is at least tenfold faster on SiO₂ by all 5 methods. Its binding on H-terminated Si(110) has these doubts. The bound molecule comes within 2.7 Å of its periodic image, so its energy includes that contact. Its reaction on H-terminated Si(110) has these doubts. Its saddle is that of one stage of the reaction, and wasn't joined to the reactants and the product, so a higher one may lie on the way. On its path the molecule comes near its periodic image, so the values include that contact. Its reaction on SiO₂ has these doubts. Bonds other than its own changed too, and the energies include that.", "r²SCAN+rVV10": -7.6, "rev-vdW-DF2": -7.4, "optB88-vdW": -5.1, "HSE06-D3(BJ)": -5.7, "ωB97M-V": -8.4}, {"member": "Si₀.₅Ge₀.₅(100)-(2×1), with one H on each dimer atom", "note": "By r²SCAN+rVV10, on H-terminated SiGe the precursor is taken up by reacting (Ge–H* + Hf(NEtMe)₄ → Ge–Hf(NEtMe)₃* + HNEtMe), at about 10^2 s⁻¹. On H-terminated SiGe every H is taken to stay, but some may leave as H₂ at this temperature, and the uptake at the freed atoms, which is left out, could be far faster and so overturn any lead of the other face's. On SiO₂ the precursor is taken up by reacting (O–H* + Hf(NEtMe)₄ → O–Hf(NEtMe)₃* + HNEtMe, with further changes of bonds), at about 10^4 s⁻¹. On SiO₂ DFT didn't search for a barrier on the way to that path's start, so the rate may be too high. Its calculated uptake is at least tenfold faster on SiO₂ by r²SCAN+rVV10, rev-vdW-DF2 and ωB97M-V, but within tenfold on the two by optB88-vdW and HSE06-D3(BJ). It's over 1 s⁻¹ on both by all 5 methods. Its binding on H-terminated SiGe has these doubts. The bound molecule comes within 2.4 Å of its periodic image, so its energy includes that contact. Its reaction on H-terminated SiGe has these doubts. On its path the molecule comes near its periodic image, so the values include that contact. Its reaction on SiO₂ has these doubts. Bonds other than its own changed too, and the energies include that. Our H-terminated SiGe(100) is taken to keep all its H, but a dimer's loss of H₂ costs only 1.7 eV on average in r²SCAN+rVV10. So a hot face has some bare dimers, whose reactions are left out, and can outweigh those that are given.", "r²SCAN+rVV10": -2.4, "rev-vdW-DF2": -2.5, "optB88-vdW": -0.2, "HSE06-D3(BJ)": -0.8, "ωB97M-V": -3.1}, {"member": "TiN(111), with a full layer of F in the places of the next N", "note": "By r²SCAN+rVV10, on F-covered TiN the precursor soon desorbs, and has no reaction, as far as our few DFT runs show, that leaves its central atom there. On SiO₂ the precursor is taken up by reacting (O–H* + Hf(NEtMe)₄ → O–Hf(NEtMe)₃* + HNEtMe, with further changes of bonds), at about 10^4 s⁻¹. On SiO₂ DFT didn't search for a barrier on the way to that path's start, so the rate may be too high. Its binding on F-covered TiN has these doubts. The bound molecule comes within 2.5 Å of its periodic image, so its energy includes that contact. Its reaction on SiO₂ has these doubts. Bonds other than its own changed too, and the energies include that."}, {"member": "TiN(111), with a full layer of O in the places of the next N, and H on one O in three", "note": "By r²SCAN+rVV10, on oxidised TiN the precursor is taken up by reacting (O–H* + Hf(NEtMe)₄ → O–Hf(NEtMe)₃* + HNEtMe, with further changes of bonds), at about 10^4 s⁻¹. On oxidised TiN DFT didn't search for a barrier on the way to that path's start, so the rate may be too high. On SiO₂ the precursor is taken up by reacting (O–H* + Hf(NEtMe)₄ → O–Hf(NEtMe)₃* + HNEtMe, with further changes of bonds), at about 10^4 s⁻¹. On SiO₂ DFT didn't search for a barrier on the way to that path's start, so the rate may be too high. Its calculated uptake is within tenfold on the two by all 3 methods. It's over 1 s⁻¹ on both by all 3 methods. Its reaction on oxidised TiN has these doubts. Bonds other than its own changed too, and the energies include that. Its reaction on SiO₂ has these doubts. Bonds other than its own changed too, and the energies include that. Our oxidised TiN ends in a closed, ordered layer, in which each O is bonded to three Ti, with no terminal OH or open Ti. In r²SCAN+rVV10 at 250 °C, eight inhibitors reacted 3 to 26 decades more slowly on it than on our amorphous TiO₂, so a real, disordered oxide on TiN may be far more reactive.", "r²SCAN+rVV10": 0.0, "rev-vdW-DF2": 0.0, "optB88-vdW": 0.0}, {"member": "W(110), with half a layer of O in threefold hollows (2×1)", "note": "By r²SCAN+rVV10, on O-covered W the precursor binds by 2.7 eV and stays, and is assumed to be taken up at every collision, which is an upper limit, as any barrier on its way in is left out. On SiO₂ the precursor is taken up by reacting (O–H* + Hf(NEtMe)₄ → O–Hf(NEtMe)₃* + HNEtMe, with further changes of bonds), at about 10^4 s⁻¹. On SiO₂ DFT didn't search for a barrier on the way to that path's start, so the rate may be too high. Its calculated uptake is within tenfold on the two by all 3 methods. It's over 1 s⁻¹ on both by all 3 methods. Its binding on O-covered W has these doubts. The bound molecule comes within 2.6 Å of its periodic image, so its energy includes that contact. Its reaction on SiO₂ has these doubts. Bonds other than its own changed too, and the energies include that.", "r²SCAN+rVV10": 0.0, "rev-vdW-DF2": 0.0, "optB88-vdW": 0.0}, {"member": "a disordered RuO₂ layer on Ru(0001), with 3.8 OH per nm² (a model of ruthenium's native oxide)", "note": "By r²SCAN+rVV10, on oxidised Ru the precursor binds by 3.0 eV and stays, and is assumed to be taken up at every collision, which is an upper limit, as any barrier on its way in is left out. On oxidised Ru the face has to rearrange to reach its bound state. On SiO₂ the precursor is taken up by reacting (O–H* + Hf(NEtMe)₄ → O–Hf(NEtMe)₃* + HNEtMe, with further changes of bonds), at about 10^4 s⁻¹. On SiO₂ DFT didn't search for a barrier on the way to that path's start, so the rate may be too high. Its calculated uptake is within tenfold on the two by all 3 methods. It's over 1 s⁻¹ on both by all 3 methods. Its binding on oxidised Ru has these doubts. The face has rearranged under the bound molecule, in that 1 of its Ru–O bonds parted. The binding includes that, and no barrier to it was searched for. In r²SCAN+rVV10 the sizes of the face's moments grow by 5 μB in all under the bound molecule, and the binding includes that change. The search for poses also met a reacted state (Hf(NEtMe)₄ → HfC₁₂H₃₂N₄(H)*, with what it took from the face in brackets) at about -3.7 eV in r²SCAN+rVV10, below the bound molecule and every product on the surface that is given. No path to it is given, so the molecule may be held more firmly than these values and rates suggest. Its reaction on SiO₂ has these doubts. Bonds other than its own changed too, and the energies include that.", "r²SCAN+rVV10": 0.0, "rev-vdW-DF2": 0.0, "optB88-vdW": 0.0}, {"member": "amorphous MoO₃ with 4.1 OH per nm² (a model of molybdenum's native oxide)", "note": "By r²SCAN+rVV10, on oxidised Mo the precursor binds by 2.2 eV and stays, and is assumed to be taken up at every collision, which is an upper limit, as any barrier on its way in is left out. On SiO₂ the precursor is taken up by reacting (O–H* + Hf(NEtMe)₄ → O–Hf(NEtMe)₃* + HNEtMe, with further changes of bonds), at about 10^4 s⁻¹. On SiO₂ DFT didn't search for a barrier on the way to that path's start, so the rate may be too high. Its calculated uptake is within tenfold on the two by all 4 methods. It's over 1 s⁻¹ on both by all 4 methods. Its binding on oxidised Mo has these doubts. In r²SCAN+rVV10 both the bound molecule and the face have gained spin, so an electron has probably moved between them, and the binding includes that. D3's coefficients for Mo switch near these structures, by a step of about 0.18 eV for each such atom, so HSE06-D3(BJ)'s values are less sure. Its reaction on SiO₂ has these doubts. Bonds other than its own changed too, and the energies include that.", "r²SCAN+rVV10": 0.0, "rev-vdW-DF2": 0.0, "optB88-vdW": 0.0, "HSE06-D3(BJ)": 0.0}, {"member": "amorphous Si₃N₄ with 4.3 NH₂ and 4.3 NH per nm²", "note": "By r²SCAN+rVV10, on Si₃N₄ the precursor is taken up by reacting (N–H* + Hf(NEtMe)₄ → N–Hf(NEtMe)₃* + HNEtMe), at about 10^2 s⁻¹. On SiO₂ the precursor is taken up by reacting (O–H* + Hf(NEtMe)₄ → O–Hf(NEtMe)₃* + HNEtMe, with further changes of bonds), at about 10^4 s⁻¹. On SiO₂ DFT didn't search for a barrier on the way to that path's start, so the rate may be too high. Its calculated uptake is at least tenfold faster on SiO₂ by r²SCAN+rVV10, rev-vdW-DF2 and ωB97M-V, but within tenfold on the two by optB88-vdW and HSE06-D3(BJ). It's over 1 s⁻¹ on both by all 5 methods. Its reaction on SiO₂ has these doubts. Bonds other than its own changed too, and the energies include that.", "r²SCAN+rVV10": -1.7, "rev-vdW-DF2": -3.5, "optB88-vdW": -0.3, "HSE06-D3(BJ)": -0.6, "ωB97M-V": -1.3}, {"member": "amorphous WO₃ with 4.1 OH per nm² (a model of tungsten's native oxide)", "note": "By r²SCAN+rVV10, on oxidised W the precursor is taken up by reacting (O–H* + Hf(NEtMe)₄ → O–Hf(NEtMe)₃* + HNEtMe), at about 10^4 s⁻¹. On oxidised W DFT didn't search for a barrier on the way to that path's start, so the rate may be too high. On SiO₂ the precursor is taken up by reacting (O–H* + Hf(NEtMe)₄ → O–Hf(NEtMe)₃* + HNEtMe, with further changes of bonds), at about 10^4 s⁻¹. On SiO₂ DFT didn't search for a barrier on the way to that path's start, so the rate may be too high. Its calculated uptake is within tenfold on the two by all 4 methods. It's over 1 s⁻¹ on both by all 4 methods. Its binding on oxidised W has these doubts. D3's coefficients for W switch near these structures, by a step of about 0.13 eV for each such atom, so HSE06-D3(BJ)'s values are less sure. Its reaction on SiO₂ has these doubts. Bonds other than its own changed too, and the energies include that.", "r²SCAN+rVV10": 0.0, "rev-vdW-DF2": 0.0, "optB88-vdW": 0.0, "HSE06-D3(BJ)": 0.0}, {"member": "bare C54-TiSi₂(001)", "note": "By r²SCAN+rVV10, on TiSi₂(001) the precursor binds by 3.2 eV and stays, and is assumed to be taken up at every collision, which is an upper limit, as any barrier on its way in is left out. On TiSi₂(001) the face has to rearrange to reach its bound state. On SiO₂ the precursor is taken up by reacting (O–H* + Hf(NEtMe)₄ → O–Hf(NEtMe)₃* + HNEtMe, with further changes of bonds), at about 10^4 s⁻¹. On SiO₂ DFT didn't search for a barrier on the way to that path's start, so the rate may be too high. Its calculated uptake is within tenfold on the two by all 3 methods. It's over 1 s⁻¹ on both by all 3 methods. Its binding on TiSi₂(001) has these doubts. The face has rearranged under the bound molecule, in that 3 of its Si–Si bonds parted. The binding includes that, and no barrier to it was searched for. Its reaction on SiO₂ has these doubts. Bonds other than its own changed too, and the energies include that.", "r²SCAN+rVV10": 0.0, "rev-vdW-DF2": 0.0, "optB88-vdW": 0.0}, {"member": "bare Co(0001)", "note": "By r²SCAN+rVV10, on Co(0001) the precursor binds by 2.6 eV and stays, and is assumed to be taken up at every collision, which is an upper limit, as any barrier on its way in is left out. On SiO₂ the precursor is taken up by reacting (O–H* + Hf(NEtMe)₄ → O–Hf(NEtMe)₃* + HNEtMe, with further changes of bonds), at about 10^4 s⁻¹. On SiO₂ DFT didn't search for a barrier on the way to that path's start, so the rate may be too high. Its calculated uptake is within tenfold on the two by all 3 methods. It's over 1 s⁻¹ on both by all 3 methods. Its reaction on SiO₂ has these doubts. Bonds other than its own changed too, and the energies include that.", "r²SCAN+rVV10": 0.0, "rev-vdW-DF2": 0.0, "optB88-vdW": 0.0}, {"member": "bare Cu(100)", "note": "By r²SCAN+rVV10, on Cu(100) the precursor is taken up by reacting (Hf(NEtMe)₄ → C₁₂H₃₁HfN₄* + H*, by C–H scission), at about 10^4 s⁻¹. On Cu(100) that holds only if the H that it loses doesn't return. On SiO₂ the precursor is taken up by reacting (O–H* + Hf(NEtMe)₄ → O–Hf(NEtMe)₃* + HNEtMe, with further changes of bonds), at about 10^4 s⁻¹. On SiO₂ DFT didn't search for a barrier on the way to that path's start, so the rate may be too high. Its calculated uptake is within tenfold on the two by r²SCAN+rVV10, but at least tenfold faster on SiO₂ by rev-vdW-DF2, but left undecided between the two by optB88-vdW. It's over 1 s⁻¹ on both by all 3 methods. Its binding on Cu(100) has these doubts. The bound molecule comes within 2.3 Å of its periodic image, so its energy includes that contact. Its reaction on Cu(100) has these doubts. On its path the molecule comes near its periodic image, so the values include that contact. Its reaction energy is that of a lower form of the product, to which no way was calculated. Its reaction on SiO₂ has these doubts. Bonds other than its own changed too, and the energies include that.", "r²SCAN+rVV10": 0.0}, {"member": "bare Cu(111)", "note": "By r²SCAN+rVV10, on Cu(111) the precursor is taken up by reacting (Hf(NEtMe)₄ → C₁₂H₃₁HfN₄* + H*, by C–H scission), at about 10^4 s⁻¹. On Cu(111) that holds only if the H that it loses doesn't return. On SiO₂ the precursor is taken up by reacting (O–H* + Hf(NEtMe)₄ → O–Hf(NEtMe)₃* + HNEtMe, with further changes of bonds), at about 10^4 s⁻¹. On SiO₂ DFT didn't search for a barrier on the way to that path's start, so the rate may be too high. Its calculated uptake is within tenfold on the two by all 3 methods. It's over 1 s⁻¹ on both by all 3 methods. Its reaction on SiO₂ has these doubts. Bonds other than its own changed too, and the energies include that.", "r²SCAN+rVV10": 0.0, "rev-vdW-DF2": -0.4, "optB88-vdW": 0.0}, {"member": "bare Mo(110)", "note": "By r²SCAN+rVV10, on Mo(110) the precursor binds by 3.6 eV and stays, and is assumed to be taken up at every collision, which is an upper limit, as any barrier on its way in is left out. On SiO₂ the precursor is taken up by reacting (O–H* + Hf(NEtMe)₄ → O–Hf(NEtMe)₃* + HNEtMe, with further changes of bonds), at about 10^4 s⁻¹. On SiO₂ DFT didn't search for a barrier on the way to that path's start, so the rate may be too high. Its calculated uptake is within tenfold on the two by all 3 methods. It's over 1 s⁻¹ on both by all 3 methods. Its binding on Mo(110) has these doubts. The bound molecule comes within 2.6 Å of its periodic image, so its energy includes that contact. Its reaction on SiO₂ has these doubts. Bonds other than its own changed too, and the energies include that.", "r²SCAN+rVV10": 0.0, "rev-vdW-DF2": 0.0, "optB88-vdW": 0.0}, {"member": "bare NiAl(110)", "note": "By r²SCAN+rVV10, on NiAl(110) the precursor is taken up by reacting (Hf(NEtMe)₄ → C₁₂H₃₁HfN₄* + H*, by C–H scission), at about 10^4 s⁻¹. On NiAl(110) that holds only if the H that it loses doesn't return. On SiO₂ the precursor is taken up by reacting (O–H* + Hf(NEtMe)₄ → O–Hf(NEtMe)₃* + HNEtMe, with further changes of bonds), at about 10^4 s⁻¹. On SiO₂ DFT didn't search for a barrier on the way to that path's start, so the rate may be too high. Its calculated uptake is within tenfold on the two by all 3 methods. It's over 1 s⁻¹ on both by all 3 methods. Its binding on NiAl(110) has these doubts. The bound molecule comes within 2.1 Å of its periodic image, so its energy includes that contact. Its reaction on NiAl(110) has these doubts. On its path the molecule comes near its periodic image, so the values include that contact. Its reaction on SiO₂ has these doubts. Bonds other than its own changed too, and the energies include that.", "r²SCAN+rVV10": 0.0, "rev-vdW-DF2": 0.0, "optB88-vdW": 0.0}, {"member": "bare Pt(111)", "note": "By r²SCAN+rVV10, on Pt(111) the precursor binds by 4.2 eV and stays, and is assumed to be taken up at every collision, which is an upper limit, as any barrier on its way in is left out. On SiO₂ the precursor is taken up by reacting (O–H* + Hf(NEtMe)₄ → O–Hf(NEtMe)₃* + HNEtMe, with further changes of bonds), at about 10^4 s⁻¹. On SiO₂ DFT didn't search for a barrier on the way to that path's start, so the rate may be too high. Its calculated uptake is within tenfold on the two by all 3 methods. It's over 1 s⁻¹ on both by all 3 methods. Its binding on Pt(111) has these doubts. The bound molecule comes within 2.5 Å of its periodic image, so its energy includes that contact. The program warned of the electronic state or energy of the bound molecule (unconfirmed state). Its reaction on SiO₂ has these doubts. Bonds other than its own changed too, and the energies include that.", "r²SCAN+rVV10": 0.0, "rev-vdW-DF2": 0.0, "optB88-vdW": 0.0}, {"member": "bare TiC(100)", "note": "By r²SCAN+rVV10, on TiC(100) the precursor is taken up by reacting (Hf(NEtMe)₄ → Hf(NEtMe)₃* + NEtMe*), at about 10^1 s⁻¹, or at about 10^4 s⁻¹ if the whole molecule, which fills most sites but leaves within a second, is used up at once. On TiC(100) that uptake is an empty site's, but most sites hold the whole molecule, and so react at about 10^-1 s⁻¹. On TiC(100) part of that reaction's way has no calculated top, so the rate may be too high. On SiO₂ the precursor is taken up by reacting (O–H* + Hf(NEtMe)₄ → O–Hf(NEtMe)₃* + HNEtMe, with further changes of bonds), at about 10^4 s⁻¹. On SiO₂ DFT didn't search for a barrier on the way to that path's start, so the rate may be too high. Its calculated uptake is left undecided between the two by all 3 methods. It's over 1 s⁻¹ on both by r²SCAN+rVV10 and optB88-vdW. Its binding on TiC(100) has these doubts. The bound molecule comes within 2.7 Å of its periodic image, so its energy includes that contact. Its reaction on TiC(100) has these doubts. One of its bonds parts where no saddle was located, so its saddle is that of another stage. On its path the molecule comes near its periodic image, so the values include that contact. Its reaction on SiO₂ has these doubts. Bonds other than its own changed too, and the energies include that."}, {"member": "bare TiN(100)", "note": "By r²SCAN+rVV10, on TiN(100) the precursor binds by 2.9 eV and stays, and is assumed to be taken up at every collision, which is an upper limit, as any barrier on its way in is left out. On SiO₂ the precursor is taken up by reacting (O–H* + Hf(NEtMe)₄ → O–Hf(NEtMe)₃* + HNEtMe, with further changes of bonds), at about 10^4 s⁻¹. On SiO₂ DFT didn't search for a barrier on the way to that path's start, so the rate may be too high. Its calculated uptake is within tenfold on the two by all 3 methods. It's over 1 s⁻¹ on both by all 3 methods. Its binding on TiN(100) has these doubts. The bound molecule comes within 2.4 Å of its periodic image, so its energy includes that contact. Its reaction on SiO₂ has these doubts. Bonds other than its own changed too, and the energies include that.", "r²SCAN+rVV10": 0.0, "rev-vdW-DF2": -0.4, "optB88-vdW": 0.0}, {"member": "bare W(110)", "note": "By r²SCAN+rVV10, on W(110) the precursor binds by 3.8 eV and stays, and is assumed to be taken up at every collision, which is an upper limit, as any barrier on its way in is left out. On SiO₂ the precursor is taken up by reacting (O–H* + Hf(NEtMe)₄ → O–Hf(NEtMe)₃* + HNEtMe, with further changes of bonds), at about 10^4 s⁻¹. On SiO₂ DFT didn't search for a barrier on the way to that path's start, so the rate may be too high. Its calculated uptake is within tenfold on the two by all 3 methods. It's over 1 s⁻¹ on both by all 3 methods. Its binding on W(110) has these doubts. The bound molecule comes within 2.4 Å of its periodic image, so its energy includes that contact. Its reaction on SiO₂ has these doubts. Bonds other than its own changed too, and the energies include that.", "r²SCAN+rVV10": 0.0, "rev-vdW-DF2": 0.0, "optB88-vdW": 0.0}, {"member": "bare WC(0001), ending in W", "note": "By r²SCAN+rVV10, on WC(0001) the precursor binds by 3.9 eV and stays, and is assumed to be taken up at every collision, which is an upper limit, as any barrier on its way in is left out. On SiO₂ the precursor is taken up by reacting (O–H* + Hf(NEtMe)₄ → O–Hf(NEtMe)₃* + HNEtMe, with further changes of bonds), at about 10^4 s⁻¹. On SiO₂ DFT didn't search for a barrier on the way to that path's start, so the rate may be too high. Its calculated uptake is within tenfold on the two by all 3 methods. It's over 1 s⁻¹ on both by all 3 methods. Its binding on WC(0001) has these doubts. The bound molecule comes within 2.4 Å of its periodic image, so its energy includes that contact. The search for poses also met a reacted state (Hf(NEtMe)₄ → HfC₁₂H₃₁N₄* + H*) at about -5.3 eV in r²SCAN+rVV10, below the bound molecule and every product on the surface that is given. No path to it is given, so the molecule may be held more firmly than these values and rates suggest. Its reaction on SiO₂ has these doubts. Bonds other than its own changed too, and the energies include that.", "r²SCAN+rVV10": 0.0, "rev-vdW-DF2": 0.0, "optB88-vdW": 0.0}, {"member": "bare cubic TaN(100), distorted", "note": "By r²SCAN+rVV10, on TaN(100) the precursor binds by 4.1 eV and stays, and is assumed to be taken up at every collision, which is an upper limit, as any barrier on its way in is left out. On TaN(100) the face has to rearrange to reach its bound state. On SiO₂ the precursor is taken up by reacting (O–H* + Hf(NEtMe)₄ → O–Hf(NEtMe)₃* + HNEtMe, with further changes of bonds), at about 10^4 s⁻¹. On SiO₂ DFT didn't search for a barrier on the way to that path's start, so the rate may be too high. Its calculated uptake is within tenfold on the two by all 3 methods. It's over 1 s⁻¹ on both by all 3 methods. Its binding on TaN(100) has these doubts. The face has rearranged under the bound molecule, in that 2 of its Ta–N bonds parted. The binding includes that, and no barrier to it was searched for. The single point of the bound molecule has a force of 0.15 eV/Å, where the run that made its structure had 0.02. That run had no spin, and the single point has moments. Its reaction on SiO₂ has these doubts. Bonds other than its own changed too, and the energies include that. Our TaN(100) has only three planes, which may be too few. ", "r²SCAN+rVV10": 0.0, "rev-vdW-DF2": 0.0, "optB88-vdW": 0.0}, {"member": "wurtzite CoO(0001) with 5.7 bridging OH per nm² (a model of cobalt's native oxide)", "note": "By r²SCAN+rVV10, on oxidised Co the precursor is taken up by reacting (O–H* + Hf(NEtMe)₄ → O–Hf(NEtMe)₃* + HNEtMe), at about 10^4 s⁻¹. On SiO₂ the precursor is taken up by reacting (O–H* + Hf(NEtMe)₄ → O–Hf(NEtMe)₃* + HNEtMe, with further changes of bonds), at about 10^4 s⁻¹. On SiO₂ DFT didn't search for a barrier on the way to that path's start, so the rate may be too high. Its calculated uptake is within tenfold on the two by all 4 methods. It's over 1 s⁻¹ on both by all 4 methods. Its binding on oxidised Co has these doubts. The face has rearranged under the bound molecule, in that 2 of its Co–O bonds parted. The binding includes that, and no barrier to it was searched for. Its reaction on SiO₂ has these doubts. Bonds other than its own changed too, and the energies include that. On the cobalt oxide, rev-vdW-DF2 and optB88-vdW nearly close the slab's gap (to 0.1 and 0.2 eV, against 0.9 in r²SCAN+rVV10 and 2.6 in HSE06-D3(BJ)), so their values there deserve less trust. For two layers' loss by heat they put the products 0.4 to 1.1 eV (18 to 36%) below r²SCAN+rVV10's, where HSE06-D3(BJ) put them 0.3 eV above.", "r²SCAN+rVV10": 0.0, "rev-vdW-DF2": 0.0, "optB88-vdW": 0.0, "HSE06-D3(BJ)": 0.0}]}, {"quantity": "the precursor's binding energy on the first clean surface less that on the second, in eV, which is negative where the first binds it more strongly", "methods_and_checks": ["Plane-wave PAW DFT, on periodic slabs. Learned potentials quenched any glass and proposed the poses and paths, and r²SCAN+rVV10 refined the lowest, so it gives the structures, bond lengths and charges. The other functionals' energies are single points on those structures, with hybrids only where the slab has a gap. A lower pose or path may exist, and only a few sorts of first reaction were searched. This method's transition states missed our check against measurements: r²SCAN+rVV10 put 18 of 19, mostly of small molecules on silicon and metals, lower against the gas than experiments do, and was off by 0.38 eV on average (76% of their mean size, or 3.7 decades in a rate at 250 °C), and rev-vdW-DF2 by 0.30 eV (59%). A second check judged r²SCAN+rVV10's mean errors by pass marks that we fixed beforehand. Its measurements are mostly of small molecules, and its desorptions mostly of weakly bound ones, near 200 K. The 55 free-energy barriers to desorption from metals were 22% off, mostly too high, which passes, but is no better than guessing one value for all (rev-vdW-DF2 was 30% off, mostly too low, and misses). Without Au and Ag r²SCAN+rVV10's error is 32%, which would miss. The 31 on bare oxides and graphite were 18% off, which passes (rev-vdW-DF2 was 29% off, and misses). The 20 prefactors of desorption were 1.5 decades off, mostly too high, which only just passes, but is no better than guessing one value for all. The 16 free-energy barriers to a first reaction on metals were 26% off, mostly too low, which misses (rev-vdW-DF2 was 26% off, mostly too low, and misses). The 14 free-energy barriers to a layer's decomposition on metals were 51% off, mostly too high, which misses, and is no better than guessing one value for all (rev-vdW-DF2 was 50% off, and misses). The worst was four times too high, in a perfect layer that left its fragments no free site, and 3 more layers gave no value. The 10 chances that a precursor reacts at a collision were 4.2 decades off, too high in 8, which misses, and is no better than guessing one value for all (rev-vdW-DF2 was 4.0 decades off, too high in 8, and misses). About half of those references are our estimates from the dose that saturates a face, whereas the calculation is for its best site. The 12 chances that H₂ or CH₄ reacts at a collision with a metal were 1.6 decades off, too high in 12, which passes (rev-vdW-DF2 was 1.0 decades off, too high in 10, and passes). The 43 full layers' densities were 27% off, which misses. On metals the outcome was right for 42 of 43 molecules that react on heating, and 18 of 27 that leave whole, which misses. Another 5 of its slowest cases hadn't ended. No rate was checked for a precursor of Mo, Ru or Hf, on a native oxide, or for any precursor on a layer. These are calculated steps on ideal slabs, and no forecast of whether or where a film grows, even where the methods agree. A rule that we built on such steps called 22 of 50 published cases of selective deposition rightly (44%), where always saying “no selectivity” gets 25."], "members": [{"member": "Cu₂O(100) with 5.6 bridging OH per nm² (a model of copper's native oxide)", "r²SCAN+rVV10": 0.21, "rev-vdW-DF2": 0.41, "optB88-vdW": 0.45, "HSE06-D3(BJ)": 0.12}, {"member": "Mo(110), with half a layer of O in threefold hollows (2×1)", "note": "Its binding on O-covered Mo has these doubts. The bound molecule comes within 2.7 Å of its periodic image, so its energy includes that contact. The bound molecule has a bond far longer than in the gas (Hf–N, by 21%), so it's only loosely called whole.", "r²SCAN+rVV10": -1.41, "rev-vdW-DF2": -1.01, "optB88-vdW": -0.92}, {"member": "Ru(0001), with a full layer of H in fcc hollows", "note": "Its binding on H-covered Ru has these doubts. The bound molecule comes within 2.6 Å of its periodic image, so its energy includes that contact. A ligand's leaving with one of the face's H wasn't among the sorts that were searched, and its top might be lower.", "r²SCAN+rVV10": 0.46, "rev-vdW-DF2": 0.45, "optB88-vdW": 0.54}, {"member": "Ru(0001), with a quarter layer of O in hcp hollows (2×2)", "note": "Its binding on O-covered Ru has these doubts. The bound molecule comes within 2.4 Å of its periodic image, so its energy includes that contact.", "r²SCAN+rVV10": -1.41, "rev-vdW-DF2": -0.99, "optB88-vdW": -0.89}, {"member": "Si(100)-(2×1), with one Cl on each dimer atom", "note": "Its binding on Cl-terminated Si has these doubts. The bound molecule comes within 2.8 Å of its periodic image, so its energy includes that contact. In r²SCAN+rVV10 the bound molecule closes the slab's gap, so part of an electron has probably moved between them, and the binding may depend more than usual on the cell and the functional.", "r²SCAN+rVV10": 0.94, "rev-vdW-DF2": 0.82, "optB88-vdW": 0.92, "HSE06-D3(BJ)": 0.91}, {"member": "Si(100)-(2×1), with one H on each dimer atom", "note": "Our H-terminated Si(100) is taken to keep all its H, but a dimer's loss of H₂ costs only 2.2 eV on average in r²SCAN+rVV10. So a hot face has some bare dimers, whose reactions are left out, and can outweigh those that are given.", "r²SCAN+rVV10": 0.91, "rev-vdW-DF2": 0.76, "optB88-vdW": 0.89, "HSE06-D3(BJ)": 0.76, "ωB97M-V": 0.79}, {"member": "Si(100)-(2×1), with one NH₂ and one H on each dimer, and every NH₂ on the same side of the row", "note": "Its binding on nitrided Si has these doubts. The bound molecule comes within 3.0 Å of its periodic image, so its energy includes that contact.", "r²SCAN+rVV10": 0.73, "rev-vdW-DF2": 0.67, "optB88-vdW": 0.75, "HSE06-D3(BJ)": 0.68, "ωB97M-V": 0.66}, {"member": "Si(100)-(2×1), with one OH and one H on each dimer, and every OH on the same side of the row", "note": "Its binding on hydroxylated Si has these doubts. The bound molecule comes within 2.7 Å of its periodic image, so its energy includes that contact.", "r²SCAN+rVV10": 0.45, "rev-vdW-DF2": 0.38, "optB88-vdW": 0.46, "HSE06-D3(BJ)": 0.43, "ωB97M-V": 0.45}, {"member": "Si(110), with one H on each top Si atom", "note": "Its binding on H-terminated Si(110) has these doubts. The bound molecule comes within 2.7 Å of its periodic image, so its energy includes that contact.", "r²SCAN+rVV10": 0.99, "rev-vdW-DF2": 0.79, "optB88-vdW": 0.92, "HSE06-D3(BJ)": 0.82, "ωB97M-V": 0.92}, {"member": "Si₀.₅Ge₀.₅(100)-(2×1), with one H on each dimer atom", "note": "Its binding on H-terminated SiGe has these doubts. The bound molecule comes within 2.4 Å of its periodic image, so its energy includes that contact. Our H-terminated SiGe(100) is taken to keep all its H, but a dimer's loss of H₂ costs only 1.7 eV on average in r²SCAN+rVV10. So a hot face has some bare dimers, whose reactions are left out, and can outweigh those that are given.", "r²SCAN+rVV10": 0.86, "rev-vdW-DF2": 0.74, "optB88-vdW": 0.86, "HSE06-D3(BJ)": 0.69, "ωB97M-V": 0.77}, {"member": "TiN(111), with a full layer of F in the places of the next N", "note": "Its binding on F-covered TiN has these doubts. The bound molecule comes within 2.5 Å of its periodic image, so its energy includes that contact.", "r²SCAN+rVV10": 0.72, "rev-vdW-DF2": 0.68, "optB88-vdW": 0.67}, {"member": "TiN(111), with a full layer of O in the places of the next N, and H on one O in three", "note": "Our oxidised TiN ends in a closed, ordered layer, in which each O is bonded to three Ti, with no terminal OH or open Ti. In r²SCAN+rVV10 at 250 °C, eight inhibitors reacted 3 to 26 decades more slowly on it than on our amorphous TiO₂, so a real, disordered oxide on TiN may be far more reactive.", "r²SCAN+rVV10": 0.44, "rev-vdW-DF2": 0.46, "optB88-vdW": 0.53}, {"member": "W(110), with half a layer of O in threefold hollows (2×1)", "note": "Its binding on O-covered W has these doubts. The bound molecule comes within 2.6 Å of its periodic image, so its energy includes that contact.", "r²SCAN+rVV10": -1.02, "rev-vdW-DF2": -0.65, "optB88-vdW": -0.53}, {"member": "a disordered RuO₂ layer on Ru(0001), with 3.8 OH per nm² (a model of ruthenium's native oxide)", "note": "Its binding on oxidised Ru has these doubts. The face has rearranged under the bound molecule, in that 1 of its Ru–O bonds parted. The binding includes that, and no barrier to it was searched for. In r²SCAN+rVV10 the sizes of the face's moments grow by 5 μB in all under the bound molecule, and the binding includes that change. The search for poses also met a reacted state (Hf(NEtMe)₄ → HfC₁₂H₃₂N₄(H)*, with what it took from the face in brackets) at about -3.7 eV in r²SCAN+rVV10, below the bound molecule and every product on the surface that is given. No path to it is given, so the molecule may be held more firmly than these values and rates suggest.", "r²SCAN+rVV10": -1.33, "rev-vdW-DF2": -0.49, "optB88-vdW": -0.55}, {"member": "amorphous MoO₃ with 4.1 OH per nm² (a model of molybdenum's native oxide)", "note": "Its binding on oxidised Mo has these doubts. In r²SCAN+rVV10 both the bound molecule and the face have gained spin, so an electron has probably moved between them, and the binding includes that. D3's coefficients for Mo switch near these structures, by a step of about 0.18 eV for each such atom, so HSE06-D3(BJ)'s values are less sure.", "r²SCAN+rVV10": -0.51, "rev-vdW-DF2": -0.33, "optB88-vdW": -0.4, "HSE06-D3(BJ)": -0.39}, {"member": "amorphous Si₃N₄ with 4.3 NH₂ and 4.3 NH per nm²", "r²SCAN+rVV10": 0.45, "rev-vdW-DF2": 0.53, "optB88-vdW": 0.6, "HSE06-D3(BJ)": 0.36, "ωB97M-V": 0.4}, {"member": "amorphous WO₃ with 4.1 OH per nm² (a model of tungsten's native oxide)", "note": "Its binding on oxidised W has these doubts. D3's coefficients for W switch near these structures, by a step of about 0.13 eV for each such atom, so HSE06-D3(BJ)'s values are less sure.", "r²SCAN+rVV10": -0.21, "rev-vdW-DF2": -0.05, "optB88-vdW": -0.1, "HSE06-D3(BJ)": -0.1}, {"member": "bare C54-TiSi₂(001)", "note": "Its binding on TiSi₂(001) has these doubts. The face has rearranged under the bound molecule, in that 3 of its Si–Si bonds parted. The binding includes that, and no barrier to it was searched for.", "r²SCAN+rVV10": -1.54, "rev-vdW-DF2": -1.49, "optB88-vdW": -1.22}, {"member": "bare Co(0001)", "r²SCAN+rVV10": -0.9, "rev-vdW-DF2": -0.56, "optB88-vdW": -0.32}, {"member": "bare Cu(100)", "note": "Its binding on Cu(100) has these doubts. The bound molecule comes within 2.3 Å of its periodic image, so its energy includes that contact.", "r²SCAN+rVV10": -0.51, "rev-vdW-DF2": -0.04, "optB88-vdW": 0.14}, {"member": "bare Cu(111)", "r²SCAN+rVV10": -0.22, "rev-vdW-DF2": 0.2, "optB88-vdW": 0.42}, {"member": "bare Mo(110)", "note": "Its binding on Mo(110) has these doubts. The bound molecule comes within 2.6 Å of its periodic image, so its energy includes that contact.", "r²SCAN+rVV10": -1.92, "rev-vdW-DF2": -1.66, "optB88-vdW": -1.27}, {"member": "bare NiAl(110)", "note": "Its binding on NiAl(110) has these doubts. The bound molecule comes within 2.1 Å of its periodic image, so its energy includes that contact.", "r²SCAN+rVV10": -0.49, "rev-vdW-DF2": -0.45, "optB88-vdW": -0.31}, {"member": "bare Pt(111)", "note": "Its binding on Pt(111) has these doubts. The bound molecule comes within 2.5 Å of its periodic image, so its energy includes that contact. The program warned of the electronic state or energy of the bound molecule (unconfirmed state).", "r²SCAN+rVV10": -2.51, "rev-vdW-DF2": -1.89, "optB88-vdW": -1.69}, {"member": "bare TiC(100)", "note": "Its binding on TiC(100) has these doubts. The bound molecule comes within 2.7 Å of its periodic image, so its energy includes that contact.", "r²SCAN+rVV10": -0.73, "rev-vdW-DF2": -0.59, "optB88-vdW": -0.43}, {"member": "bare TiN(100)", "note": "Its binding on TiN(100) has these doubts. The bound molecule comes within 2.4 Å of its periodic image, so its energy includes that contact.", "r²SCAN+rVV10": -1.17, "rev-vdW-DF2": -0.81, "optB88-vdW": -0.73}, {"member": "bare W(110)", "note": "Its binding on W(110) has these doubts. The bound molecule comes within 2.4 Å of its periodic image, so its energy includes that contact.", "r²SCAN+rVV10": -2.13, "rev-vdW-DF2": -1.72, "optB88-vdW": -1.24}, {"member": "bare WC(0001), ending in W", "note": "Its binding on WC(0001) has these doubts. The bound molecule comes within 2.4 Å of its periodic image, so its energy includes that contact. The search for poses also met a reacted state (Hf(NEtMe)₄ → HfC₁₂H₃₁N₄* + H*) at about -5.3 eV in r²SCAN+rVV10, below the bound molecule and every product on the surface that is given. No path to it is given, so the molecule may be held more firmly than these values and rates suggest.", "r²SCAN+rVV10": -2.24, "rev-vdW-DF2": -2.04, "optB88-vdW": -1.66}, {"member": "bare cubic TaN(100), distorted", "note": "Its binding on TaN(100) has these doubts. The face has rearranged under the bound molecule, in that 2 of its Ta–N bonds parted. The binding includes that, and no barrier to it was searched for. The single point of the bound molecule has a force of 0.15 eV/Å, where the run that made its structure had 0.02. That run had no spin, and the single point has moments. Our TaN(100) has only three planes, which may be too few. ", "r²SCAN+rVV10": -2.37, "rev-vdW-DF2": -1.61, "optB88-vdW": -1.49}, {"member": "wurtzite CoO(0001) with 5.7 bridging OH per nm² (a model of cobalt's native oxide)", "note": "Its binding on oxidised Co has these doubts. The face has rearranged under the bound molecule, in that 2 of its Co–O bonds parted. The binding includes that, and no barrier to it was searched for. On the cobalt oxide, rev-vdW-DF2 and optB88-vdW nearly close the slab's gap (to 0.1 and 0.2 eV, against 0.9 in r²SCAN+rVV10 and 2.6 in HSE06-D3(BJ)), so their values there deserve less trust. For two layers' loss by heat they put the products 0.4 to 1.1 eV (18 to 36%) below r²SCAN+rVV10's, where HSE06-D3(BJ) put them 0.3 eV above.", "r²SCAN+rVV10": -0.81, "rev-vdW-DF2": -0.35, "optB88-vdW": -0.34, "HSE06-D3(BJ)": -0.57}]}]}